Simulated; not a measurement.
{"formula": "LaOS", "space_group": "I4/mmm", "property": "band gap under pressure", "method": {"name": "r²SCAN, from cells of slightly less and more volume with the shape and atoms relaxed, at 0 K", "program": "dft", "known_error": "In our tests of r²SCAN on nine mostly stiff crystals without moments, the gap's dE/d ln V was on average 1.0 eV from the measured one and its dE/dP 7 meV per GPa, though a soft crystal's error per GPa can be many times that."}, "notes": ["The remaining notes are on the crystal's structure and ground state.", "The gap in r²SCAN is typically 20 to 30% too narrow, by our tests."], "caution": "Some of these results are doubtful; see the notes after them.", "values": {"gap_slope_with_pressure_meV_per_GPa": 23.9, "gap_slope_with_log_volume_eV": -1.78, "least_direct_gap_slope_with_log_volume_eV": -1.78, "hydrostatic_bulk_modulus_GPa": 74.5}, "structure": {"cell": {"a": 4.055, "c": 15.046}, "sites": [["La", "4e", 0, 0, 0.1666], ["O", "4d", 0, 0.5, 0.25], ["S", "4e", 0, 0, 0.4302]], "relaxed_in": "r²SCAN", "starting_structure": "a calculated one from the Alexandria database"}, "ground_state": {"method": "r²SCAN", "program": "dft", "energy_above_hull_meV_per_atom": 38, "band_gap_eV": 2.2, "magnetic_order": "none"}, "notes_on_the_results": {"notes": ["With 2% less and more volume (steps of 0.02 in ln V), and the shape and atoms relaxed, the pressure changes by +1.55 and −1.43 GPa, which is a bulk modulus of 74.5 GPa. Each 1% of volume changes a by 0.28% and c by 0.43%.", "The r²SCAN gap changes by +34 meV when squeezed and by −37 meV when stretched, so dE/d ln V is −1.78 eV and dE/dP is 23.9 meV per GPa.", "The gap stays direct, so the least direct gap has nearly the same slope.", "Its elastic constants didn't settle whether the structure is mechanically stable, and these results are for it with its symmetry kept.", "The remaining notes are on the crystal's structure and ground state.", "The crystal lies 38 meV per atom above another structure of this formula, one from the Materials Project in space group Cmce."]}, "run_times": {"this_property": ["r²SCAN relaxation in a fixed cell, 5 runs (6 atoms, 400 k-points): from 10 s (1 step) to 18 s (4 steps) on 4 vCPUs (AMD EPYC), summing to 70 s.", "r²SCAN single point with band energies, 3 runs (6 atoms, bands at 39 k-points): from 9 s (64 k-points) to 10 s (72 k-points) on 4 vCPUs (Intel Xeon), summing to 28 s.", "Together these used 6.5 vCPU-minutes."]}}